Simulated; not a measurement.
{"formula": "TaFeRuIr", "space_group": "Pmmm", "property": "Mössbauer parameters", "of": {"nucleus": "193Ir"}, "method": {"name": "r²SCAN", "program": "dft", "known_error": "These runs use the DFT code's usual PAW data, as the ground state did."}, "notes": ["The hyperfine field rests on the calculated magnetic order, leaves out its orbital and dipolar parts, which can be as large, and isn't given as a value. It has hardly been tested at this nucleus, and may be several times off.", "Spin–orbit coupling is left out, which can move the gradients at and beside Ta and Ir. In our tests it moved some heavy elements' by next to nothing, and Bi's in Bi₂Se₃ by over half.", "The gradients are those of the magnetic state, whose order, uneven filling of the orbitals or slight distortion can give a site a gradient or an asymmetry that the structure's symmetry forbids.", "The remaining notes are on the crystal's structure and ground state.", "r²SCAN puts the magnetic metals Cr, Fe and Co too low in energy beside many of their compounds, so one that has been made can seem unstable, most of all where that element is among its competing phases.", "r²SCAN can give a metal moments that are too large, or that the real one lacks, and can choose the wrong order."], "structure": {"cell": {"a": 3.524, "b": 3.997, "c": 4.08}, "sites": [["Ta", "1a", 0, 0, 0], ["Fe", "1g", 0, 0.5, 0.5], ["Ru", "1f", 0.5, 0.5, 0], ["Ir", "1d", 0.5, 0, 0.5]], "relaxed_in": "r²SCAN", "starting_structure": "a calculated one from the Alexandria database"}, "values": {"sites": {"Ir": {"isomer_shift_mm_per_s": 1.1, "quadrupole_splitting_mm_per_s": 2.71, "Vzz_1e21_V_per_m2": 17.5, "asymmetry": 0.19, "Vzz_axis": "along a", "contact_hyperfine_field_T": null}}}, "ground_state": {"method": "r²SCAN", "program": "dft", "energy_above_hull_meV_per_atom": 70, "magnetic_order": "antiferromagnetic"}, "notes_on_the_results": {"notes": ["The parameters are for atoms at rest. Velocities are for the γ ray of 73 keV. The splitting has the sign of eQVzz, for the ground level's tabulated quadrupole moment Q of +751 mb (Stone, IAEA, INDC(NDS)-0833, 2021).", "At Ir the calculation gives a contact hyperfine field of zero.", "By Löwdin's projections in the DFT code, Ir's d orbitals hold 7.99 electrons, and dxy + dx²−y² − (dxz + dyz)/2 − dz² is −0.03, with z along the axis of Vzz. These counts move charge from anions to cations, so they compare only between sites with like neighbours, and to about 0.03 electron. A positive imbalance makes Vzz more positive, but uneven p orbitals, which aren't counted, often outweigh it.", "The isomer shift is against Ir metal, from the density at the nucleus by a straight line that is fitted to the measured shifts of 7 sites. So few sites make the known error itself unsure, and five of them are complex ions, which we calculated in salts of our own choice."]}, "run_times": {"this_property": ["r²SCAN single point with electric field gradients (8 atoms, 3,584 k-points, spin-polarised): 78 s on 16 vCPUs (Intel Xeon).", "r²SCAN single point with electric field gradients on a coarser k-mesh as a check (8 atoms, 1,536 k-points, spin-polarised): 73 s on 16 vCPUs (Intel Xeon).", "r²SCAN single point (8 atoms, 800 k-points, spin-polarised): 35 s on 16 vCPUs (AMD EPYC).", "Together these used 50 vCPU-minutes."]}}